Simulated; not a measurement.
{"formula": "Sc2Ag", "space_group": "Cmcm", "property": "electric field gradients and quadrupole couplings", "method": {"name": "r²SCAN", "program": "dft", "known_error": "In our tests on 74 crystals, 83 quadrupole couplings of various elements lay typically 10% from the measured ones, and within 25% four times in five, though small ones can be far off."}, "notes": ["The gradients are for atoms at rest. Vzz is the tensor's principal value of largest size. A coupling is the size of eQVzz/h, for the isotope's tabulated quadrupole moment Q (Stone, IAEA, INDC(NDS)-0833, 2021). A site's number counts its element's sites in the structure's order."], "caution": "Some of these results are doubtful; see the notes after them.", "structure": {"cell": {"a": 3.404, "b": 15.415, "c": 4.915}, "sites": [["Sc", "4c", 0, 0.0844, 0.25], ["Sc", "4c", 0, 0.7754, 0.25], ["Ag", "4c", 0, 0.427, 0.25]], "relaxed_in": "r²SCAN", "starting_structure": "a calculated one from the Alexandria database"}, "values": {"sites": {"Sc1": {"Vzz_1e21_V_per_m2": -0.92, "asymmetry": 0.78, "Vzz_axis": "along b", "isotope": "45Sc", "quadrupole_coupling_size_MHz": 4.9, "highest_NQR_line_MHz": 0.982}, "Sc2": {"Vzz_1e21_V_per_m2": 3.43, "asymmetry": 0.08, "Vzz_axis": "along c", "isotope": "45Sc", "quadrupole_coupling_size_MHz": 18.3, "highest_NQR_line_MHz": 3.91}, "Ag": {"Vzz_1e21_V_per_m2": -2.96, "asymmetry": 0.56}}}, "ground_state": {"method": "r²SCAN", "program": "dft", "energy_above_hull_meV_per_atom": 42, "magnetic_order": "none"}, "notes_on_the_results": {"notes": ["At Ag, a coarser mesh of k-points may change the gradient by up to a quarter, or by 0.04 × 10²¹ V/m² where it is small.", "The remaining notes are on the crystal's structure and ground state.", "The crystal lies 42 meV per atom above another structure of this formula, one from Alexandria in space group Fd-3m."]}, "run_times": {"this_property": ["r²SCAN single point with electric field gradients, 2 runs (6 atoms): 7 s (1,620 k-points) and 25 s (3,240 k-points) on 16 vCPUs."]}}